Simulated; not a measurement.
{"formula": "Sr3Ga2P4", "space_group": "C2/c", "property": "refractive index and optical absorption", "method": {"name": "r²SCAN by independent particles, moved to HSE06's gap, without excitons, local fields, phonons or spin–orbit coupling", "program": "dft", "known_error": "In our tests on 54 crystals with direct gaps over 1.2 eV, it missed the refractive index measured below the gap by 3% on average, while Abbe numbers were about a quarter too high, and absorption near the edge was often only half the measured."}, "notes": ["The onsets share the error of HSE06's gap. In our tests on 150 semiconductors to which it gave 1 to 4 eV, HSE06 missed the measured gap by 0.3 eV on average, and was up to about 1 eV too narrow in ionic ones.", "Coordinates of k are in the reciprocal axes of the conventional cell.", "The remaining notes are on the crystal's structure and ground state.", "The gap in r²SCAN is typically 20 to 30% too narrow, by our tests."], "caution": "Some of these results are doubtful; see the notes after them.", "structure": {"cell": {"a": 13.201, "b": 10.217, "c": 6.663, "beta": 90.45}, "sites": [["Sr", "4e", 0, 0.1003, 0.25], ["Sr", "8f", 0.1235, 0.3712, 0.5398], ["Ga", "8f", 0.2037, 0.1205, 0.9173], ["P", "8f", 0.1195, 0.3231, 0.0227], ["P", "8f", 0.1581, 0.0817, 0.5758]], "relaxed_in": "r²SCAN", "starting_structure": "a calculated one from the Materials Project"}, "values": {"refractive_index_at_long_wavelengths": 2.86, "electronic_permittivity": 8.16, "refractive_index_at_589_nm": 3.28, "refractive_index_at_589_nm_by_polarisation": {"at 40° from a": 3.15, "at 40° from c": 3.28, "along b": 3.41}, "birefringence_at_long_wavelengths": 0.167, "birefringence_at_589_nm": 0.261, "abbe_number": null, "onset_of_direct_absorption_at_1_per_μm_eV": 2.31, "onset_above_band_gap_eV": 0.53, "onset_of_direct_absorption_at_10_per_μm_eV": 2.64, "direct_absorption_at_589_nm_per_μm": 0.44, "efficiency_of_an_ideal_solar_cell_0.5_μm_thick_by_direct_absorption_percent": 15.3}, "ground_state": {"method": "r²SCAN", "program": "dft", "energy_above_hull_meV_per_atom": 0, "magnetic_order": "none"}, "notes_on_the_results": {"notes": ["Every transition is moved up by 0.35 eV, which makes the least direct gap 1.87 eV, as in HSE06. The band gap in HSE06 is 1.78 eV, and without phonons nothing is absorbed between the two.", "The transition across r²SCAN's least direct gap, at a point near k = (0.22, 0, 0.01), is weak: its Kane energy 2|p|²/m is 0.27 eV, as a mean over polarisations. The first transition at that point whose mean Kane energy is 1 eV or more lies 1.02 eV higher.", "Direct absorption that is under 1 per μm, but can still matter in a thick piece, begins at the least direct gap of 1.87 eV.", "Some polarisation reaches 1 per μm at 1.95 eV, but from 2.11 to 2.27 eV none does, and only at 2.46 eV do they all.", "Up to 9 eV, the mean ε₂, smoothed, has a peak of 12 at 4.9 eV.", "Light of 589 nm lies above the direct gap, so the index there is the real part of a complex one, which we haven't tested and which can change fast with the wavelength. The mean index rises by 0.5606 from 656 to 486 nm, for an Abbe number of 4.1, which doesn't count, since the crystal absorbs at or near those wavelengths.", "Sunlight (AM1.5G) offers 20.3 mA/cm² above the band gap of 1.78 eV, of which a film 500 nm thick on a mirror, with no reflection at its front, absorbs 11.4. With only the radiative loss of a perfect absorber with that gap, a film's efficiency would be 15.3%.", "A weaker band lies below the main absorption, and the onset at 1 per μm may be either's.", "The remaining notes are on the crystal's structure and ground state.", "Learned potentials relaxed some other structures of this formula and put them higher, and DFT didn't calculate them, so one may still be lower."]}, "run_times": {"this_property": ["HSE06 single point with band energies (18 atoms, 36 k-points, bands at 4 k-points): 88 s on 32 vCPUs (AMD EPYC).", "r²SCAN single point with independent-particle optics, 2 runs (18 atoms, 48 k-points): 16 s (1 k-point for the optics, 62 empty bands) and 8.4 min (112 empty bands) on 4 vCPUs (AMD EPYC).", "Together these used 82 vCPU-minutes."]}}